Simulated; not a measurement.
{"formula": "Ba4Ti3O10", "space_group": "I4/mmm", "property": "surface energy and band edges", "of": {"face": "(1 0 0)", "termination": "Ba4Ti3O10, with Ba4Ti3O10 at 2.00 Å beneath it as cut"}, "method": {"name": "r²SCAN on a slab, with HSE06 for the band edges that are marked so", "program": "dft", "known_error": "In our tests on ten faces, ionisation energies were on average 0.4 eV off in HSE06 and 0.8 in r²SCAN, and up to 1.1 and 1.7 too low (MgO), and seven faces' affinities 0.3 and 0.4 eV off on average, and up to 0.9 and 1.2; the surface energy is untested."}, "notes": ["The band edges are the crystal's own, and leave out the face's states in the gap.", "The cut breaks 23.9 Ba–O (2.75 to 2.85 Å) and 5.1 Ti–O (2.00 Å) bonds per nm², for the two new faces together.", "The slab is bare and stoichiometric. A learned potential (PET-OMat) chose its cut and starting positions, from which r²SCAN relaxed it, with its middle held. A reconstruction may have been missed.", "The remaining notes are on the crystal's structure and ground state.", "The gap in r²SCAN is typically 20 to 30% too narrow, by our tests."], "structure": {"cell": {"a": 4.002, "c": 29.332}, "sites": [["Ba", "4e", 0, 0, 0.2987], ["Ba", "4e", 0, 0, 0.4325], ["Ti", "2a", 0, 0, 0], ["Ti", "4e", 0, 0, 0.1373], ["O", "4c", 0, 0.5, 0], ["O", "4e", 0, 0, 0.0679], ["O", "4e", 0, 0, 0.2033], ["O", "8g", 0, 0.5, 0.1369]], "relaxed_in": "r²SCAN", "starting_structure": "a guess, made by putting other elements into another crystal's structure, and relaxing or resizing it with learned potentials", "slab": {"atoms": 153, "thickness_A": 18.0, "surface_cell": {"a": 4.0, "b": 29.33, "gamma": 90.0}}}, "values": {"surface_energy_J_per_m2": 1.08, "ionisation_energy_eV": 4.63, "electron_affinity_eV": 2.48, "ionisation_energy_hse06_eV": 5.29, "electron_affinity_hse06_eV": 2.06, "gap_at_face_eV": 1.09, "filled_surface_states_above_valence_top_eV": 1.06, "tensile_surface_stress_averaged_over_directions_N_per_m": 2.0, "outer_atoms_move_out_from_slab_middle_A": {"Ba": -0.07, "Ti": -0.16, "O": {"least": -0.14, "greatest": 0.0}}}, "ground_state": {"method": "r²SCAN", "program": "dft", "energy_above_hull_meV_per_atom": 7, "magnetic_order": "none"}, "run_times": {"this_property": ["The learned potential PET-OMat, first guess at the structure, which DFT may not use (17 atoms): 9 s on 4 vCPUs (Intel Xeon).", "The learned potential PET-OMat, screening and relaxations of candidate slabs, 3 runs: from 45 s (at most 128 atoms, 1 face) to 5.1 min (at most 200 atoms, 1 face) on 16 vCPUs (AMD EPYC), summing to 10 min.", "r²SCAN relaxation in a fixed cell (17 atoms, 16 k-points, cell with vacuum, 4 steps): 13 s on 4 vCPUs (AMD EPYC).", "r²SCAN relaxation in a fixed cell, 3 runs (cell with vacuum): from 12 s (34 atoms, 16 k-points, 4 steps) to 84 s (153 atoms, 4 k-points, 9 steps) on 16 vCPUs (AMD EPYC), summing to 2.4 min.", "r²SCAN single point, 5 runs: from 7 s (17 atoms, 9 k-points, cell with vacuum) to 24 s (34 atoms, 25 k-points, cell with vacuum) on 4 vCPUs (AMD EPYC), summing to 71 s.", "r²SCAN single point, 3 runs (cell with vacuum): from 28 s (102 atoms, 3 k-points) to 47 s (153 atoms, 5 k-points) on 16 vCPUs (AMD EPYC), summing to 1.9 min.", "r²SCAN single point with band energies, 2 runs (cell with vacuum): 14 s (34 atoms, 25 k-points, bands at 23 k-points) and 2.6 min (153 atoms, 5 k-points, bands at 15 k-points) on 16 vCPUs (AMD EPYC).", "r²SCAN single point with band energies, 2 runs (17 atoms, bands at 1 k-point): 7 s (25 k-points) and 8 s (49 k-points) on 4 vCPUs (AMD EPYC).", "HSE06 single point with band energies (17 atoms, 49 k-points, bands at 3 k-points): 26 s on 16 vCPUs (AMD EPYC).", "HSE06 single point, 2 runs (cell with vacuum): 9 s (17 atoms, 9 k-points) and 2.6 min (102 atoms, 3 k-points) on 16 vCPUs (AMD EPYC).", "Together these used 5.6 vCPU-hours.", "These runs were for 2 cuts of its faces together."]}}